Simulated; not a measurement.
{"what": "The least recoil energy that knocks HfF off a surface, as in sputtering and in the ion step of plasma atomic layer etching", "surface": "a rearranged form of amorphous HfO₂ with F, then modified (O replaced by 2 F: 4 in the cell, or 3.3 per nm²)", "kick": "It's given to the group HfF, led by its Hf, along the outward normal. All its atoms get the same velocity, whereas a real collision usually hits one. Of a recoil of the Hf alone, only 90% would be the motion of the group as a whole, so its threshold could be quite different.", "series": "Other records change the material, its ending, the modifier, its coverage, the kicked atoms or the angle.", "method": "Born–Oppenheimer molecular dynamics in plane-wave PAW DFT, with r²SCAN in VASP, a cutoff of 400 eV and no dipole correction. It has Γ alone, Gaussian smearing of 0.08 eV, whose free energy it follows, and the PAW files F, H, Hf_pv and O.", "search": "The kicked atoms are given one common velocity, and the rest start still, at 0 K. Velocity Verlet moves them on VASP's forces, with no thermostat and a time step that keeps each move under about 0.1 Å. As bonds stretch, the electrons are solved again from spin-polarised starts, and a lower state is taken. A trial near the threshold then goes back to about where that state became the lower. The energy that it still gains is added to the outward motion of the kicked atoms and their ligands. A trial ends once the leading atom has turned back, or has come clear, with whatever it carries, by 2.5 Å more than the covalent radii's sum and at least 4 Å, or by 0.8 Å less once it's over the whole slab and pulled by under 0.2 eV/Å. One that does neither in 1.6 ps or 700 steps, or that nears the slab's next image, counts as not leaving. One that is clear counts as leaving if it has energy to spare. That is its kinetic energy along the normal, less the binding that remains and the numerical drift of the total energy, of which a hot molecule, or one with atoms that weren't kicked, is charged only its rise's share. The binding comes from the slab and the fragment calculated apart, each neutral and as it stands. Kicks are tried until one that takes it off and one that doesn't lie within 6%. That assumes that a stronger kick never does less, which can fail where the atom runs into others or can take them with it. Where that seemed likely, a weaker kick was tried too.", "limits": "This is one site and one direction, and counts only the first flight. What leaves is taken to be neutral, and the electrons stay in their lowest state that was found. Their total spin is free to change, which a real flight may be too quick for, and would then cost more. There are no vibrations, which would spread the threshold, and no spin–orbit coupling, which would lower it for a heavy open-shell atom. It isn't the ion energy at which sputtering begins, since an ion passes on only part of its energy, and that has to be turned outwards.", "check_against_measurements": "Three thresholds in r²SCAN were checked against electron-beam damage. A threshold's largest part is the energy to free an atom, which was checked by 24 elements' cohesive energies, without zero-point or spin–orbit terms. In r²SCAN those are a mean of 0.36 eV (6%) off, and the differences between elements 0.51 eV (25%), of which 94% have the right sign. The three thresholds meet the marks that were set beforehand, and those differences miss theirs, of 20%. Neither check has a surface of this sort, so it's unchecked.", "slab": "Hf₂₈F₁₆H₆O₅₁, over 119 Å². The slab was cut from a glass that the learned potential PET-MAD-S 1.6 quenched from the melt, and that r²SCAN+rVV10 relaxed to zero stress. Its lower part is held, and carries three split water molecules. That potential placed the water, and annealed the slab, and r²SCAN+rVV10 then chose among several forms. The top's F atoms took the places of the hydroxyls from four split water molecules. This is one patch of 1.2 nm² of one glass, whose sites differ from each other and from other patches'. All that, and any count in its name, describes the surface as it was first made. A further search with nothing added, on learned potentials and then in DFT, found a rearranged form, which is the start here. Its energy against the first, in eV a cell, is -0.29 in r²SCAN+rVV10, -0.28 in RPBE and -0.23 in rev-vdW-DF2. Back bonds broken: 5 Hf–F and 4 Hf–O. New ones: 3 Hf–O and 4 Hf–F. A real surface needn't have this form. The modified layer is the lowest, in r²SCAN+rVV10 in our DFT code, of those that learned potentials proposed after 7,514 trial structures. A plasma leaves a layer that is less ordered, and often thicker. Its lattice is r²SCAN+rVV10's, from our DFT code. Its free atoms were relaxed in r²SCAN in VASP, to a largest force of 0.03 eV/Å.", "threshold_in_r²SCAN": {"eV": 15.8, "between_eV": [15.07, 15.9], "found": "where the spare energy vanishes, by interpolation", "the_Hf_leaves_just_above_it_as": "HfF₅"}, "doubts": ["Some of these results are doubtful; see the notes after them."], "the_kicked_atoms": {"about": "In r²SCAN, before the kick. Bonds are judged by distance, up to 1.25 times the covalent radii's sum, but none is counted between a compound's cations, and only one for an H on a non-metal. Bader's charges scatter by about 0.1 e between like atoms.", "kicked_mass_Da": 197.5, "depth_of_the_Hf_under_the_highest_atom_Å": 1.82, "bonds_to_the_rest_Å": {"Hf–F": [2.04, 2.08, 2.11, 2.14, 2.15, 2.15]}, "bonds_within_the_group_Å": {"Hf–F": [1.86]}, "Bader_charges_e": {"the_kicked_Hf": 2.81, "the_whole_group": 2.17, "mean_of_the_atoms_that_hold_it": {"F": -0.74}}, "the_slab's_gap_on_these_k_points_eV": 4.48}, "frozen_removal_energy": {"about": "The energy to take the kicked atoms far away with every atom frozen, theirs and the slab's, as single points on the r²SCAN structure. The slab and the free atoms are each neutral, and each the lowest that a few starting spins led to. The other methods start from r²SCAN's electronic states, and only rVV10 has long-range dispersion. Nothing relaxes, so it's more than a desorption energy.", "eV": {"r²SCAN": 22.43, "r²SCAN+rVV10": 22.72, "PBEsol": 21.5, "RPBE": 19.49, "HSE06": 23.12}, "the_methods": "agree that it costs energy", "spread_eV": 3.63, "spread_%_of_r²SCAN's": 16.2, "moments_in_r²SCAN_μB": {"free HfF": 1, "the slab that is left": 2.98}}, "trials_in_r²SCAN": [{"kick_eV": 10.0, "outcome": "HfF₅ comes clear, but would fall back", "after_fs": 454, "steps_calculated": 154, "highest_rise_of_the_group's_centre_Å": 5.49, "binding_that_remains_eV": 3.82, "spare_eV": -3.49, "drift_of_the_total_energy_%_of_the_kick": 8.6}, {"kick_eV": 11.41, "outcome": "HfF₅ comes clear, but would fall back", "after_fs": 374, "steps_calculated": 129, "highest_rise_of_the_group's_centre_Å": 5.77, "binding_that_remains_eV": 3.57, "spare_eV": -2.19, "drift_of_the_total_energy_%_of_the_kick": 5.8}, {"kick_eV": 14.28, "outcome": "HfF₅ comes clear, but would fall back", "after_fs": 286, "steps_calculated": 112, "highest_rise_of_the_group's_centre_Å": 5.69, "binding_that_remains_eV": 3.68, "spare_eV": -0.57, "drift_of_the_total_energy_%_of_the_kick": 5.0}, {"kick_eV": 15.07, "outcome": "HfF₅ comes clear, but would fall back", "after_fs": 268, "steps_calculated": 108, "highest_rise_of_the_group's_centre_Å": 5.61, "binding_that_remains_eV": 3.94, "spare_eV": -0.44, "drift_of_the_total_energy_%_of_the_kick": 4.1}, {"kick_eV": 15.9, "outcome": "HfF₅ leaves", "after_fs": 251, "steps_calculated": 103, "highest_rise_of_the_group's_centre_Å": 5.53, "binding_that_remains_eV": 3.66, "spare_eV": 0.06, "drift_of_the_total_energy_%_of_the_kick": 5.0}, {"kick_eV": 16.23, "outcome": "HfF₅ comes clear, but would fall back", "after_fs": 275, "steps_calculated": 113, "highest_rise_of_the_group's_centre_Å": 5.87, "binding_that_remains_eV": 4.03, "spare_eV": -0.74, "drift_of_the_total_energy_%_of_the_kick": 4.8}, {"kick_eV": 16.89, "outcome": "HfF₄ leaves", "after_fs": 180, "steps_calculated": 79, "highest_rise_of_the_group's_centre_Å": 4.5, "kinetic_energy_along_the_normal_eV": 5.7, "binding_that_remains_eV": 0.15, "spare_eV": 5.12, "drift_of_the_total_energy_%_of_the_kick": 4.0}, {"kick_eV": 17.57, "outcome": "HfF₄ leaves", "after_fs": 172, "steps_calculated": 78, "highest_rise_of_the_group's_centre_Å": 4.45, "kinetic_energy_along_the_normal_eV": 6.62, "binding_that_remains_eV": 0.19, "spare_eV": 6.04, "drift_of_the_total_energy_%_of_the_kick": 3.6}, {"kick_eV": 19.02, "outcome": "HfF₄ leaves", "after_fs": 156, "steps_calculated": 75, "highest_rise_of_the_group's_centre_Å": 4.32, "kinetic_energy_along_the_normal_eV": 8.1, "binding_that_remains_eV": 0.21, "spare_eV": 7.55, "drift_of_the_total_energy_%_of_the_kick": 2.8}, {"kick_eV": 31.7, "outcome": "HfF₄ leaves", "after_fs": 95, "steps_calculated": 60, "highest_rise_of_the_group's_centre_Å": 3.87, "kinetic_energy_along_the_normal_eV": 18.13, "binding_that_remains_eV": 0.06, "spare_eV": 17.76, "drift_of_the_total_energy_%_of_the_kick": 1.4}], "the_slowest_flight_that_left": {"about": "In r²SCAN, after the kick of 15.9 eV. The rise, the kinetic energy and the pull are along the normal, for the centre of mass of the kicked atoms with any ligands that hung on them, less any that have broken away. Their moment is that within the PAW spheres, which hold only part of it.", "columns": ["fs", "rise_Å", "kinetic_energy_eV", "the_cell's_potential_energy_eV", "pull_back_eV_per_Å", "moment_μB"], "rows": [[14.51, 0.56, 14.32, 1.49, 5.09, 0.0], [26.91, 1.0, 11.49, 7.49, 0.0], [43.34, 1.5, 7.56, 5.32, 7.76, 0.0], [65.4, 2.03, 4.61, 5.29, 2.64, 0.0], [89.78, 2.53, 4.09, 6.56, 2.43, 0.0], [115.8, 3.02, 3.39, 8.17, -0.48, 0.0], [141.75, 3.5, 3.73, 8.29, 0.13, 0.0], [170.66, 4.05, 3.8, 8.49, -1.36, 0.0], [194.66, 4.54, 4.38, 8.87, 1.06, 0.0], [220.96, 5.04, 3.18, 8.76, 2.21, 0.0], [250.65, 5.53, 2.36, 9.1, 1.64, 0.0]], "hardest_pull_eV_per_Å": 8.06, "at_a_rise_of_Å": 1.34, "as_HfF₅_comes_clear": {"angle_from_the_normal_deg": 17, "kinetic_energy_of_its_sideways_motion_eV": 0.4, "kinetic_energy_of_its_rotation_and_vibration_eV": 1.36, "kinetic_energy_of_the_slab_eV": 1.64, "largest_move_of_an_atom_of_the_slab_Å": 1.85}}, "tests_of_the_method": {"The frozen removal energy in r²SCAN on a shifted 2×2 mesh": {"eV": 22.43, "difference_eV": 0.0, "difference_%": 0.0}, "The frozen removal energy in r²SCAN with harder or semicore PAW files at 600 eV": {"eV": 22.28, "difference_eV": -0.15, "difference_%": -0.7}}, "structure": {"about": "In Å, with atoms counted from 0.", "cell": [[11.045, 0.0, 0.0], [-0.301, 10.819, 0.0], [0.0, 0.0, 26.7]], "symbols": ["O", "O", "O", "Hf", "Hf", "O", "O", "O", "Hf", "O", "Hf", "Hf", "O", "O", "O", "O", "O", "Hf", "O", "Hf", "Hf", "O", "O", "O", "O", "O", "O", "Hf", "O", "O", "Hf", "O", "Hf", "Hf", "O", "Hf", "O", "O", "O", "Hf", "O", "H", "H", "O", "H", "H", "O", "H", "H", "O", "Hf", "O", "O", "O", "O", "O", "Hf", "Hf", "O", "Hf", "O", "O", "Hf", "O", "O", "O", "O", "Hf", "O", "Hf", "O", "Hf", "O", "O", "Hf", "Hf", "Hf", "Hf", "O", "O", "Hf", "O", "F", "O", "Hf", "F", "F", "F", "F", "F", "F", "F", "F", "F", "F", "O", "F", "F", "F", "F", "F"], "positions": [[4.261, 1.958, 4.916], [9.528, 8.735, 4.066], [10.165, 4.413, 4.75], [1.026, 4.792, 4.981], [-0.088, 9.996, 4.558], [4.146, 7.474, 2.655], [6.901, 8.256, 4.61], [1.971, 3.436, 3.627], [3.057, 7.979, 4.209], [5.046, 4.194, 6.951], [2.333, 1.742, 4.914], [5.618, 2.347, 6.356], [9.872, 0.572, 5.287], [7.57, 2.533, 5.751], [1.544, 9.102, 3.87], [0.983, 5.385, 6.872], [2.018, 6.307, 4.3], [8.725, 8.243, 5.782], [9.403, 6.454, 6.39], [8.717, 4.309, 6.109], [5.617, 9.168, 6.042], [10.53, 9.066, 6.431], [4.279, 2.08, 8.061], [5.564, 0.263, 6.567], [1.72, 0.124, 5.932], [3.958, 7.954, 6.117], [6.887, 7.56, 6.973], [8.797, 1.012, 6.78], [7.66, 9.826, 6.836], [9.74, 2.813, 7.216], [-0.152, 6.857, 7.828], [7.726, 4.499, 7.956], [0.732, 10.249, 7.7], [0.517, 3.438, 7.92], [1.548, 3.061, 6.13], [6.206, 5.764, 7.69], [1.466, 8.172, 7.661], [6.846, 1.814, 8.203], [5.192, 9.052, 8.168], [3.387, 7.977, 8.179], [6.962, 5.309, 5.578], [6.879, 6.044, 4.958], [6.892, 8.544, 3.691], [1.034, 0.885, 3.479], [0.503, 1.544, 3.021], [2.618, 3.776, 3.006], [4.565, 9.685, 4.312], [4.377, 10.627, 4.22], [3.936, 6.808, 2.0], [4.232, 6.129, 8.345], [4.067, 3.954, 8.799], [9.394, 8.093, 8.788], [10.029, 0.209, 8.208], [10.338, 5.018, 8.622], [5.768, 4.181, 9.701], [2.826, 10.171, 8.551], [5.177, 0.296, 8.684], [7.356, 8.704, 8.779], [1.036, 1.537, 8.377], [7.495, 3.171, 9.545], [0.128, 3.144, 10.257], [0.428, 6.856, 9.897], [4.688, 5.241, 12.832], [6.831, 6.797, 9.419], [0.457, 9.861, 9.684], [4.302, 0.459, 10.521], [6.681, 10.439, 9.56], [10.772, 1.057, 9.981], [8.398, 4.701, 10.651], [10.408, 5.108, 10.598], [8.815, 1.724, 10.263], [2.273, 10.141, 10.687], [7.932, 8.609, 10.913], [3.009, 8.133, 10.21], [10.169, 8.537, 10.725], [7.527, 6.508, 11.247], [7.992, 0.097, 11.309], [4.866, 1.095, 12.442], [9.641, 10.434, 11.259], [1.062, 5.074, 11.7], [1.645, 3.0, 11.882], [9.522, 6.748, 11.606], [3.507, -0.584, 12.547], [0.94, 8.55, 11.842], [1.957, 6.926, 11.404], [3.194, 6.779, 13.028], [3.038, 1.837, 12.932], [5.615, 6.986, 11.994], [4.941, 5.535, 14.656], [6.188, -0.492, 12.186], [6.79, 5.13, 12.649], [2.087, 4.399, 8.904], [5.156, 3.225, 12.66], [3.317, 3.045, 10.566], [3.673, 5.529, 10.97], [1.163, 11.864, 11.131], [6.443, 1.821, 11.09], [8.101, 0.992, 12.999], [2.941, 4.225, 13.113], [5.275, 0.833, 14.259], [0.242, 2.757, 13.126]], "held_atoms": [0, 1, 2, 3, 4, 5, 6, 7, 8, 9, 10, 11, 12, 13, 14, 15, 16, 17, 18, 19, 20, 21, 22, 23, 24, 25, 26, 27, 28, 29, 30, 31, 32, 33, 34, 35, 36, 37, 38, 39, 40, 41, 42, 43, 44, 45, 46, 47, 48], "kicked_atoms": [62, 88], "direction_of_the_kick": [0, 0, 1], "moves_of_over_0.2_Å_by_the_end_of_the_trial_at_15.9_eV": {"Hf 62": [0.14, -0.8, 5.54], "Hf 74": [0.14, 0.15, 0.02], "Hf 75": [0.2, 0.15, -0.02], "Hf 77": [-0.01, -0.06, 0.32], "F 82": [-0.1, 0.13, 0.2], "F 85": [1.68, -0.32, 5.41], "F 86": [0.37, 0.6, -0.18], "F 87": [1.15, -1.28, 0.67], "F 88": [-0.21, -1.98, 5.46], "F 89": [-0.02, -0.01, 0.32], "F 90": [0.01, -1.42, 5.37], "F 92": [-0.11, 1.12, 3.77], "F 93": [-0.18, -0.03, -0.18], "F 94": [-0.15, 0.27, 0.35], "F 96": [-0.29, 0.2, 0.48], "F 98": [0.46, -1.07, 4.85], "F 99": [-0.04, 0.99, 0.14], "F 100": [0.29, -0.2, 0.12]}}, "notes_on_the_results": {"doubts": ["At 15.9 eV, HfF₅ came clear with no moment, though it has an odd number of electrons when neutral. So it's probably an ion there, and the binding that remains, 3.66 eV (23% of the kick), includes the cost of making it neutral. As an ion, it may leave after a weaker kick."]}, "run_times": ["r²SCAN relaxation in VASP (101 atoms): 491 s on 32 vCPUs (AMD EPYC).", "single point in VASP (r²SCAN), 16 runs (95 to 101 atoms): 95 to 1,710 s each on 32 vCPUs (AMD EPYC, Intel Xeon).", "single points of a free atom or molecule in VASP, in several spin states (r²SCAN), 12 runs (2 to 6 atoms): 85 to 657 s each on 16 vCPUs (AMD EPYC, Intel Xeon).", "a leg of a r²SCAN trajectory in VASP, 21 runs (101 atoms): 348 to 4,918 s each on 32 vCPUs (AMD EPYC, Intel Xeon).", "single points in VASP (r²SCAN, r²SCAN+rVV10, PBEsol, RPBE), 2 runs (99 to 101 atoms): 240 to 3,487 s each on 32 vCPUs (AMD EPYC, Intel Xeon).", "single points of a free atom or molecule in VASP, in several spin states (r²SCAN, r²SCAN+rVV10, PBEsol, RPBE) (2 atoms): 162 s on 16 vCPUs (Intel Xeon).", "r²SCAN single point in VASP, with Bader's charges by critic2 (101 atoms): 127 s on 32 vCPUs (AMD EPYC).", "single points in VASP (r²SCAN, HSE06), 2 runs (99 to 101 atoms): 777 to 3,274 s each on 32 vCPUs (AMD EPYC).", "single points of a free atom or molecule in VASP, in several spin states (r²SCAN, HSE06) (2 atoms): 161 s on 16 vCPUs (AMD EPYC)."]}